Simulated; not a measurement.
{"material": "ZrC on Ge(110)", "family": "metallic compounds on silicon and germanium", "design": {"semiconductor": "Ge", "face": "(110)", "contact": "ZrC"}, "name": "ZrC on Ge(110)", "semiconductor": "Ge", "semiconductor_face": "(110)", "contact": "ZrC", "contact_structure": "rock salt", "contact_space_group": "Fm-3m", "spin": "none, so any magnetic order is left out", "terminating_element": null, "segregated_element": null, "method": "Periodic cells of alternating semiconductor and contact, each with two interfaces and its own orientation of the contact, which takes the strain. The learned potential PET-MAD chose each cell's endings and arrangement. Our DFT code then relaxed all but the semiconductor's middle in r²SCAN (PAW, 480 eV). A barrier joins r²SCAN's Fermi level to the bulk's HSE06 band edges through the electrostatic potential in that middle, with spin–orbit coupling in the valence edge. It and the interface energy are means of the cell's two interfaces. The interface energy is against the bulk semiconductor and the strained contact, whose strain energy is the learned potential's, at the chemical potentials given, which are in the middle of any range that is left free, and against the pure element for any added atoms. That with no reservoir has each cell at the potentials that favour it least, of those that the two crystals allow. A relaxation has settled once its forces are under 0.12 eV/Å and the next step promises under 0.03 eV, or once they are under 0.35 eV/Å and two steps have gained under 0.03 eV.", "check_against_measurements": {"summary": "This method failed its comparison with measurements on such contacts. Against published barriers of 12 compound contacts on Si and Ge, half of them sputtered nitrides and most with one reading, it was 0.30 eV off (root mean square). The difference between two contacts was 0.36 eV off, which is worse than the 0.26 eV of predicting none, and had the right sign in only 7 of 18 pairs that differ by 0.2 eV or more. Three of the nitrides, including the worst miss, had an amorphous layer at the interface, which the calculation lacks, but it fails without them too. SiGe and interface energies are unchecked. So these values are this method's, and aren't known to be a real contact's.", "properties": {}}, "known_limit": "In the comparison with measurements, six of the seven contacts on Ge whose electron barriers were calculated under 0.35 eV measure 0.49 to 0.60 eV. So a low calculated electron barrier on Ge, or a high one for holes, is probably not a real contact's.", "notes": ["every interface is clean and at 0 K; the search lets the outer 3 to 4 Å of each crystal mix, which for a reactive metal can take up most or all of the contact, as that may be only 11 Å thick", "the search is short and can miss the lowest arrangement, and the barriers have no image lowering or band bending", "the k-mesh is shifted to leave out the zone's centre, so states at a band's very edge aren't sampled; a negative barrier means that the Fermi level lies in the band, and its size is rough", "VASP supplied the band edges' small steps from the k-mesh to the true extrema, and the spin–orbit shift"], "caution": "Some of these results are doubtful; see the notes after them.", "electron_barrier_eV": 0.49, "hole_barrier_eV": 0.16, "hse06_band_gap_eV": 0.65, "interface_energy_J_per_m2": 0.61, "interface_energy_with_no_reservoir_J_per_m2": 1.63, "values_are": "means over the cells", "cells_without_a_result": 0, "barrier_standard_error_eV": 0.08, "barrier_standard_error_is": "from these cells' scatter", "chemical_potentials_against_the_elements_eV": {"Ge": 0.0, "Zr": -1.07, "C": -1.07}, "cells": [{"contact_face": "(111)", "contact_strains_percent": [0.4, -1.6], "area_angstrom2": 113.9, "formula": "C60Ge126Zr73", "electron_barrier_eV": 0.47, "hole_barrier_eV": 0.19, "interface_energy_J_per_m2": 0.71, "depth_of_the_deepest_atom_whose_bonding_differs_from_the_bulks_angstrom": 3.9, "k_mesh": [4, 2, 1], "largest_force_eV_per_angstrom": 0.057, "relaxation_settled": true, "thickest_mixed_layer_angstrom": 1.5, "contact_atoms": 133, "contact_atoms_over_3.6_angstrom_from_the_semiconductors": 100, "structure_from_the_learned_potential": {"lattice_angstrom": [[-8.027, 5.676, 0.0], [-4.013, -11.351, 0.0], [1.208, 2.524, 41.155]], "species": ["Zr", "Zr", "Zr", "Zr", "Zr", "Zr", "Zr", "Zr", "Zr", "Zr", "Zr", "Zr", "C", "C", "C", "C", "C", "C", "C", "C", "C", "C", "C", "C", "Zr", "Zr", "Zr", "Zr", "Zr", "Zr", "Zr", "Zr", "Zr", "Zr", "Zr", "Zr", "Ge", "Ge", "Ge", "Ge", "Ge", "Ge", "Ge", "Ge", "Ge", "Ge", "Ge", "Ge", "Ge", "Ge", "Ge", "Zr", "Ge", "Ge", "Ge", "Ge", "Ge", "Ge", "Ge", "Ge", "Ge", "Ge", "Ge", "Ge", "Ge", "Ge", "Ge", "Ge", "Ge", "Ge", "Ge", "Ge", "Ge", "Ge", "Ge", "Ge", "Ge", "Ge", "Ge", "Ge", "Ge", "Ge", "Ge", "Ge", "Ge", "Ge", "Ge", "Ge", "Ge", "Ge", "Ge", "Ge", "Ge", "Ge", "Ge", "Ge", "Ge", "Ge", "Ge", "Ge", "Ge", "Ge", "Ge", "Ge", "Ge", "Ge", "Ge", "Ge", "Ge", "Ge", "Ge", "Ge", "Ge", "Ge", "Ge", "Ge", "Ge", "Ge", "Ge", "Ge", "Ge", "Ge", "Ge", "Ge", "Ge", "Ge", "Ge", "Ge", "Ge", "Ge", "Ge", "Ge", "Ge", "Ge", "Ge", "Ge", "Ge", "Ge", "Ge", "Ge", "Ge", "Ge", "Ge", "Ge", "Ge", "Ge", "Ge", "Ge", "Ge", "Ge", "Ge", "Ge", "Ge", "Ge", "Ge", "Ge", "Ge", "Ge", "Ge", "Ge", "Ge", "Ge", "Ge", "Zr", "Zr", "Zr", "Zr", "Zr", "Zr", "Zr", "Zr", "Zr", "Zr", "Zr", "Zr", "C", "C", "C", "C", "C", "C", "C", "C", "C", "C", "C", "C", "Zr", "Zr", "Zr", "Zr", "Zr", "Zr", "Zr", "Zr", "Zr", "Zr", "Zr", "Zr", "C", "C", "C", "C", "C", "C", "C", "C", "C", "C", "C", "C", "Zr", "Zr", "Zr", "Zr", "Zr", "Zr", "Zr", "Zr", "Zr", "Zr", "Zr", "Zr", "C", "C", "C", "C", "C", "C", "C", "C", "C", "C", "C", "C", "Zr", "Zr", "Zr", "Zr", "Zr", "Zr", "Zr", "Zr", "Zr", "Zr", "Zr", "Zr", "C", "C", "C", "C", "C", "C", "C", "C", "C", "C", "C", "C"], "cartesian_positions_angstrom": [[-8.526, -3.45, -15.888], [-5.497, -2.047, -15.887], [-5.176, 1.265, -15.921], [-8.202, -0.136, -15.893], [-6.168, -8.654, -15.907], [-8.867, -6.746, -15.901], [-2.504, -0.64, -15.865], [-3.183, -7.229, -15.859], [-5.845, -5.339, -15.854], [-11.552, -4.875, -15.88], [-2.835, -3.935, -15.833], [-7.872, 3.165, -15.869], [-9.318, -1.711, -14.444], [-6.264, -0.298, -14.469], [-3.282, 1.072, -14.48], [-5.964, 3.006, -14.457], [-6.619, -3.625, -14.386], [-6.94, -6.876, -14.413], [-9.665, -5.029, -14.404], [-3.604, -2.22, -14.357], [-4.328, -8.829, -14.38], [-0.66, -0.791, -14.359], [-3.957, -5.505, -14.344], [-8.976, 1.573, -14.345], [-7.396, -1.826, -13.308], [-4.028, 2.852, -13.379], [-4.397, -0.452, -13.236], [-10.424, -3.312, -13.271], [-7.773, -5.193, -13.194], [-7.033, 1.408, -13.272], [-5.08, -7.058, -13.161], [-4.736, -3.768, -13.168], [-1.438, 0.963, -13.21], [-1.717, -2.374, -13.1], [-10.067, -0.02, -13.142], [-6.783, 4.725, -13.223], [-8.63, -2.73, -11.207], [-9.045, -7.228, -11.224], [-3.685, -10.249, -11.07], [-4.146, 1.503, -11.051], [-5.965, -5.187, -10.97], [-6.05, -2.54, -10.863], [-5.834, -8.675, -10.825], [-8.262, 0.012, -10.962], [-3.214, -1.137, -10.791], [-7.315, 2.881, -10.988], [-2.372, -4.058, -10.626], [-3.774, -6.175, -10.561], [-0.759, -0.904, -10.293], [-9.813, -4.074, -9.663], [-8.004, -5.72, -9.684], [-5.913, 0.141, -9.644], [-5.939, -8.521, -8.202], [-6.05, -2.826, -8.234], [-3.996, -1.406, -8.136], [-3.999, -6.982, -8.138], [-2.101, -3.044, -8.156], [-7.945, -1.207, -8.104], [-8.099, 4.078, -7.979], [-6.048, 2.628, -8.187], [-9.982, -2.585, -7.813], [-8.033, -7.281, -7.85], [-6.02, -4.257, -6.02], [-6.02, 1.419, -6.02], [-2.007, -4.257, -6.02], [-2.007, 1.419, -6.02], [-10.033, -4.257, -6.02], [-4.013, 0.0, -6.02], [-8.027, -5.676, -6.02], [0.0, 0.0, -6.02], [-4.013, -5.676, -6.02], [-8.027, 0.0, -6.02], [-4.013, -1.419, -4.013], [-8.027, -7.095, -4.013], [-8.027, 4.257, -4.013], [-4.013, -7.095, -4.013], [-8.027, -1.419, -4.013], [-6.02, -8.514, -4.013], [-6.02, -2.838, -4.013], [-10.033, -2.838, -4.013], [-2.007, -2.838, -4.013], [-6.02, 2.838, -4.013], [-2.007, 1.419, -2.007], [-6.02, -4.257, -2.007], [-10.033, -4.257, -2.007], [-2.007, -4.257, -2.007], [-6.02, 1.419, -2.007], [-4.013, -5.676, -2.007], [-4.013, 0.0, -2.007], [-8.027, 0.0, -2.007], [0.0, 0.0, -2.007], [-8.027, -5.676, -2.007], [-4.013, -7.095, 0.0], [-4.013, -1.419, 0.0], [-8.027, -1.419, 0.0], [-8.027, 4.257, 0.0], [-8.027, -7.095, 0.0], [-2.007, -2.838, 0.0], [-6.02, -8.514, 0.0], [-6.02, 2.838, 0.0], [-10.033, -2.838, 0.0], [-6.02, -2.838, 0.0], [-2.007, -4.257, 2.007], [-2.007, 1.419, 2.007], [-6.02, 1.419, 2.007], [-10.033, -4.257, 2.007], [-6.02, -4.257, 2.007], [0.0, 0.0, 2.007], [-4.013, -5.676, 2.007], [-8.027, -5.676, 2.007], [-8.027, 0.0, 2.007], [-4.013, 0.0, 2.007], [-8.027, 4.257, 4.013], [-4.013, -7.095, 4.013], [-8.027, -7.095, 4.013], [-8.027, -1.419, 4.013], [-4.013, -1.419, 4.013], [-10.033, -2.838, 4.013], [-2.007, -2.838, 4.013], [-6.02, -2.838, 4.013], [-6.02, 2.838, 4.013], [-6.02, -8.514, 4.013], [-10.033, -4.257, 6.02], [-2.007, -4.257, 6.02], [-6.02, -4.257, 6.02], [-6.02, 1.419, 6.02], [-2.007, 1.419, 6.02], [-8.027, 0.0, 6.02], [0.0, 0.0, 6.02], [-4.013, 0.0, 6.02], [-8.027, -5.676, 6.02], [-4.013, -5.676, 6.02], [-8.026, -1.547, 7.932], [-6.028, -8.458, 7.981], [-4.012, -7.097, 8.01], [-5.979, -2.848, 8.004], [-6.039, 2.895, 8.028], [-4.007, -1.417, 8.038], [-8.042, 4.28, 8.078], [-2.0, -2.862, 8.072], [-10.063, -2.893, 8.054], [-8.025, -7.029, 8.081], [-8.003, -0.177, 9.889], [-6.006, -9.949, 9.89], [-4.081, 0.141, 9.938], [-6.169, 1.425, 9.981], [-1.974, -4.467, 9.964], [-4.071, -5.743, 10.05], [-5.925, -4.135, 10.079], [-7.932, -5.576, 10.113], [-0.049, -0.141, 10.223], [-10.063, -4.232, 10.143], [-6.052, -8.984, 12.095], [-4.279, -7.084, 12.134], [-7.9, -1.157, 12.154], [-1.383, -3.687, 12.186], [-4.016, -0.682, 12.198], [-5.78, -2.823, 12.199], [-10.338, -6.659, 12.221], [-6.877, 2.208, 12.24], [-7.729, -6.863, 12.221], [-1.52, -1.178, 12.249], [-10.011, -2.828, 12.231], [-5.1, 2.224, 14.444], [-2.434, 0.335, 14.445], [-11.442, -3.946, 14.46], [-8.097, 0.782, 14.454], [-2.778, -2.959, 14.477], [-3.061, -6.323, 14.482], [-5.802, -4.462, 14.492], [-6.123, -7.689, 14.492], [-5.473, -1.136, 14.495], [-7.806, 4.077, 14.508], [-8.431, -2.541, 14.509], [-8.818, -5.831, 14.532], [-3.877, -4.582, 15.591], [-6.197, 0.646, 15.622], [-4.182, -7.882, 15.625], [-0.537, 0.169, 15.634], [-3.207, 2.072, 15.642], [-9.206, -0.808, 15.65], [-3.562, -1.247, 15.653], [-8.929, 2.506, 15.655], [-5.875, 3.918, 15.672], [-9.598, -4.086, 15.679], [-6.534, -2.715, 15.684], [-6.906, -5.998, 15.708], [-4.322, 0.477, 17.111], [-5.328, -9.46, 17.117], [-1.975, -4.734, 17.121], [-7.0, 2.356, 17.126], [-1.665, -1.418, 17.127], [-4.662, -2.844, 17.133], [-10.344, -2.37, 17.137], [-4.988, -6.159, 17.137], [-8.007, -7.575, 17.138], [-7.334, -0.953, 17.137], [-10.691, -5.683, 17.143], [-7.669, -4.266, 17.147], [-8.112, 0.784, 18.444], [-2.756, -2.998, 18.447], [-3.094, -6.304, 18.452], [-11.459, -3.943, 18.451], [-7.783, 4.096, 18.448], [-5.433, -1.106, 18.448], [-5.765, -4.419, 18.453], [-6.098, -7.725, 18.45], [-2.426, 0.319, 18.442], [-8.443, -2.517, 18.458], [-8.788, -5.836, 18.463], [-5.107, 2.201, 18.453], [-3.87, -4.569, 19.839], [-6.546, -2.676, 19.844], [-6.884, -5.989, 19.842], [-3.204, 2.051, 19.836], [-3.538, -1.258, 19.837], [-9.224, -0.785, 19.841], [-9.561, -4.096, 19.844], [-5.884, 3.942, 19.841], [-6.213, 0.631, 19.836], [-4.207, -7.881, 19.841], [-0.531, 0.159, 19.838], [-8.891, 2.524, 19.838], [-1.974, -4.727, 21.206], [-4.648, -2.831, 21.204], [-4.984, -6.145, 21.203], [-5.32, -9.458, 21.202], [-1.642, -1.418, 21.202], [-7.326, -0.942, 21.208], [-7.662, -4.251, 21.205], [-7.996, -7.565, 21.201], [-4.315, 0.474, 21.201], [-10.337, -2.361, 21.208], [-10.675, -5.674, 21.205], [-6.995, 2.364, 21.204], [-5.76, -4.4, 22.563], [-8.44, -2.509, 22.565], [-8.776, -5.822, 22.561], [-5.096, 2.213, 22.558], [-5.424, -1.094, 22.567], [-3.084, -6.295, 22.564], [-11.452, -3.935, 22.568], [-7.775, 4.106, 22.567], [-8.107, 0.796, 22.567], [-6.094, -7.717, 22.557], [-2.415, 0.318, 22.565], [-2.752, -2.984, 22.574], [-3.865, -4.56, 23.959], [-6.54, -2.666, 23.958], [-6.871, -5.972, 23.938], [-3.195, 2.045, 23.943], [-3.521, -1.256, 23.964], [-9.224, -0.782, 23.966], [-9.561, -4.089, 23.962], [-5.881, 3.954, 23.947], [-6.204, 0.639, 23.955], [-4.2, -7.878, 23.953], [-0.524, 0.151, 23.965], [-8.889, 2.53, 23.966]]}, "structure_relaxed_in_r2scan": {"lattice_angstrom": [[-8.027, 5.676, 0.0], [-4.013, -11.351, 0.0], [1.224, 2.506, 41.083]], "species": ["Zr", "Zr", "Zr", "Zr", "Zr", "Zr", "Zr", "Zr", "Zr", "Zr", "Zr", "Zr", "C", "C", "C", "C", "C", "C", "C", "C", "C", "C", "C", "C", "Zr", "Zr", "Zr", "Zr", "Zr", "Zr", "Zr", "Zr", "Zr", "Zr", "Zr", "Zr", "Ge", "Ge", "Ge", "Ge", "Ge", "Ge", "Ge", "Ge", "Ge", "Ge", "Ge", "Ge", "Ge", "Ge", "Ge", "Zr", "Ge", "Ge", "Ge", "Ge", "Ge", "Ge", "Ge", "Ge", "Ge", "Ge", "Ge", "Ge", "Ge", "Ge", "Ge", "Ge", "Ge", "Ge", "Ge", "Ge", "Ge", "Ge", "Ge", "Ge", "Ge", "Ge", "Ge", "Ge", "Ge", "Ge", "Ge", "Ge", "Ge", "Ge", "Ge", "Ge", "Ge", "Ge", "Ge", "Ge", "Ge", "Ge", "Ge", "Ge", "Ge", "Ge", "Ge", "Ge", "Ge", "Ge", "Ge", "Ge", "Ge", "Ge", "Ge", "Ge", "Ge", "Ge", "Ge", "Ge", "Ge", "Ge", "Ge", "Ge", "Ge", "Ge", "Ge", "Ge", "Ge", "Ge", "Ge", "Ge", "Ge", "Ge", "Ge", "Ge", "Ge", "Ge", "Ge", "Ge", "Ge", "Ge", "Ge", "Ge", "Ge", "Ge", "Ge", "Ge", "Ge", "Ge", "Ge", "Ge", "Ge", "Ge", "Ge", "Ge", "Ge", "Ge", "Ge", "Ge", "Ge", "Ge", "Ge", "Ge", "Ge", "Ge", "Ge", "Ge", "Ge", "Ge", "Ge", "Zr", "Zr", "Zr", "Zr", "Zr", "Zr", "Zr", "Zr", "Zr", "Zr", "Zr", "Zr", "C", "C", "C", "C", "C", "C", "C", "C", "C", "C", "C", "C", "Zr", "Zr", "Zr", "Zr", "Zr", "Zr", "Zr", "Zr", "Zr", "Zr", "Zr", "Zr", "C", "C", "C", "C", "C", "C", "C", "C", "C", "C", "C", "C", "Zr", "Zr", "Zr", "Zr", "Zr", "Zr", "Zr", "Zr", "Zr", "Zr", "Zr", "Zr", "C", "C", "C", "C", "C", "C", "C", "C", "C", "C", "C", "C", "Zr", "Zr", "Zr", "Zr", "Zr", "Zr", "Zr", "Zr", "Zr", "Zr", "Zr", "Zr", "C", "C", "C", "C", "C", "C", "C", "C", "C", "C", "C", "C"], "cartesian_positions_angstrom": [[-8.526, -3.439, -15.888], [-5.512, -2.043, -15.872], [-5.181, 1.274, -15.916], [-8.21, -0.134, -15.891], [-6.184, -8.654, -15.898], [-8.866, -6.749, -15.915], [-2.519, -0.629, -15.86], [-3.19, -7.231, -15.855], [-5.849, -5.337, -15.854], [-11.566, -4.869, -15.887], [-2.847, -3.932, -15.835], [-7.886, 3.166, -15.876], [-9.321, -1.707, -14.431], [-6.277, -0.301, -14.448], [-3.297, 1.087, -14.466], [-5.961, 3.002, -14.451], [-6.627, -3.622, -14.379], [-6.962, -6.88, -14.421], [-9.669, -5.014, -14.42], [-3.631, -2.215, -14.341], [-4.324, -8.82, -14.379], [-0.666, -0.789, -14.374], [-3.986, -5.499, -14.35], [-8.98, 1.581, -14.371], [-7.406, -1.805, -13.238], [-4.024, 2.873, -13.335], [-4.404, -0.433, -13.209], [-10.415, -3.316, -13.266], [-7.778, -5.191, -13.198], [-7.046, 1.41, -13.262], [-5.104, -7.076, -13.132], [-4.744, -3.793, -13.14], [-1.452, 0.958, -13.178], [-1.744, -2.364, -13.081], [-10.076, 0.003, -13.139], [-6.785, 4.734, -13.266], [-8.609, -2.823, -11.192], [-9.119, -7.122, -11.252], [-3.607, -10.34, -11.118], [-4.19, 1.538, -11.018], [-6.026, -5.305, -10.974], [-6.05, -2.716, -10.786], [-5.845, -8.693, -10.844], [-8.248, -0.006, -11.076], [-3.105, -0.947, -10.838], [-7.38, 2.923, -11.036], [-2.326, -4.1, -10.645], [-3.777, -6.234, -10.583], [-0.714, -0.897, -10.162], [-9.832, -4.059, -9.601], [-8.067, -5.748, -9.631], [-5.941, 0.087, -9.737], [-5.942, -8.513, -8.204], [-6.077, -2.669, -8.181], [-3.954, -1.367, -8.145], [-4.014, -6.974, -8.131], [-2.11, -3.048, -8.167], [-8.031, -1.133, -8.135], [-8.048, 4.004, -7.905], [-6.016, 2.53, -8.207], [-10.006, -2.56, -7.774], [-8.059, -7.332, -7.81], [-6.02, -4.257, -6.02], [-6.02, 1.419, -6.02], [-2.007, -4.257, -6.02], [-2.007, 1.419, -6.02], [-10.033, -4.257, -6.02], [-4.013, 0.0, -6.02], [-8.027, -5.676, -6.02], [0.0, 0.0, -6.02], [-4.013, -5.676, -6.02], [-8.027, 0.0, -6.02], [-4.013, -1.419, -4.013], [-8.027, -7.095, -4.013], [-8.027, 4.257, -4.013], [-4.013, -7.095, -4.013], [-8.027, -1.419, -4.013], [-6.02, -8.514, -4.013], [-6.02, -2.838, -4.013], [-10.033, -2.838, -4.013], [-2.007, -2.838, -4.013], [-6.02, 2.838, -4.013], [-2.007, 1.419, -2.007], [-6.02, -4.257, -2.007], [-10.033, -4.257, -2.007], [-2.007, -4.257, -2.007], [-6.02, 1.419, -2.007], [-4.013, -5.676, -2.007], [-4.013, 0.0, -2.007], [-8.027, 0.0, -2.007], [0.0, 0.0, -2.007], [-8.027, -5.676, -2.007], [-4.013, -7.095, 0.0], [-4.013, -1.419, 0.0], [-8.027, -1.419, 0.0], [-8.027, 4.257, 0.0], [-8.027, -7.095, 0.0], [-2.007, -2.838, 0.0], [-6.02, -8.514, 0.0], [-6.02, 2.838, 0.0], [-10.033, -2.838, 0.0], [-6.02, -2.838, 0.0], [-2.007, -4.257, 2.007], [-2.007, 1.419, 2.007], [-6.02, 1.419, 2.007], [-10.033, -4.257, 2.007], [-6.02, -4.257, 2.007], [0.0, 0.0, 2.007], [-4.013, -5.676, 2.007], [-8.027, -5.676, 2.007], [-8.027, 0.0, 2.007], [-4.013, 0.0, 2.007], [-8.027, 4.257, 4.013], [-4.013, -7.095, 4.013], [-8.027, -7.095, 4.013], [-8.027, -1.419, 4.013], [-4.013, -1.419, 4.013], [-10.033, -2.838, 4.013], [-2.007, -2.838, 4.013], [-6.02, -2.838, 4.013], [-6.02, 2.838, 4.013], [-6.02, -8.514, 4.013], [-10.033, -4.257, 6.02], [-2.007, -4.257, 6.02], [-6.02, -4.257, 6.02], [-6.02, 1.419, 6.02], [-2.007, 1.419, 6.02], [-8.027, 0.0, 6.02], [0.0, 0.0, 6.02], [-4.013, 0.0, 6.02], [-8.027, -5.676, 6.02], [-4.013, -5.676, 6.02], [-8.026, -1.533, 7.922], [-6.044, -8.444, 7.981], [-4.028, -7.08, 8.012], [-5.993, -2.848, 8.002], [-6.045, 2.885, 8.024], [-4.016, -1.424, 8.037], [-8.037, 4.287, 8.077], [-2.001, -2.861, 8.073], [-10.066, -2.859, 8.034], [-8.052, -7.025, 8.076], [-8.018, -0.174, 9.894], [-6.005, -9.939, 9.887], [-4.069, 0.119, 9.953], [-6.16, 1.41, 9.974], [-1.991, -4.463, 9.978], [-4.121, -5.715, 10.052], [-6.003, -4.129, 10.09], [-8.007, -5.593, 10.128], [-0.027, -0.095, 10.203], [-10.107, -4.154, 10.146], [-6.083, -9.057, 12.138], [-4.329, -6.998, 12.144], [-7.869, -1.094, 12.177], [-1.396, -3.669, 12.188], [-3.958, -0.611, 12.25], [-5.945, -2.857, 12.233], [-10.384, -6.651, 12.244], [-6.847, 2.182, 12.237], [-7.716, -6.879, 12.241], [-1.424, -1.14, 12.244], [-10.067, -2.686, 12.214], [-5.086, 2.205, 14.421], [-2.404, 0.299, 14.441], [-11.432, -3.975, 14.438], [-8.075, 0.777, 14.448], [-2.756, -2.965, 14.47], [-3.055, -6.354, 14.468], [-5.79, -4.477, 14.494], [-6.12, -7.708, 14.474], [-5.461, -1.144, 14.465], [-7.788, 4.051, 14.516], [-8.427, -2.568, 14.479], [-8.782, -5.869, 14.533], [-3.866, -4.596, 15.562], [-6.193, 0.633, 15.62], [-4.166, -7.902, 15.618], [-0.511, 0.145, 15.65], [-3.178, 2.05, 15.64], [-9.183, -0.828, 15.63], [-3.565, -1.262, 15.67], [-8.932, 2.494, 15.669], [-5.852, 3.904, 15.665], [-9.591, -4.109, 15.653], [-6.523, -2.73, 15.68], [-6.883, -6.008, 15.71], [-4.312, 0.461, 17.11], [-5.323, -9.48, 17.123], [-1.961, -4.747, 17.12], [-6.987, 2.337, 17.133], [-1.651, -1.438, 17.13], [-4.654, -2.843, 17.135], [-10.336, -2.389, 17.135], [-4.98, -6.18, 17.143], [-7.997, -7.595, 17.139], [-7.326, -0.972, 17.133], [-10.681, -5.697, 17.146], [-7.654, -4.285, 17.15], [-8.103, 0.774, 18.425], [-2.753, -3.013, 18.428], [-3.081, -6.319, 18.422], [-11.446, -3.956, 18.425], [-7.773, 4.082, 18.431], [-5.427, -1.123, 18.428], [-5.756, -4.433, 18.43], [-6.086, -7.738, 18.422], [-2.416, 0.307, 18.424], [-8.437, -2.53, 18.431], [-8.773, -5.851, 18.437], [-5.097, 2.19, 18.433], [-3.863, -4.583, 19.813], [-6.54, -2.691, 19.823], [-6.876, -6.006, 19.826], [-3.201, 2.032, 19.817], [-3.532, -1.271, 19.817], [-9.217, -0.802, 19.817], [-9.552, -4.114, 19.822], [-5.878, 3.925, 19.82], [-6.208, 0.614, 19.812], [-4.2, -7.898, 19.82], [-0.527, 0.144, 19.816], [-8.885, 2.508, 19.819], [-1.967, -4.741, 21.173], [-4.642, -2.844, 21.173], [-4.978, -6.158, 21.167], [-5.311, -9.471, 21.169], [-1.637, -1.432, 21.172], [-7.32, -0.955, 21.171], [-7.654, -4.264, 21.164], [-7.988, -7.578, 21.165], [-4.309, 0.463, 21.166], [-10.333, -2.374, 21.169], [-10.668, -5.686, 21.171], [-6.989, 2.354, 21.172], [-5.75, -4.417, 22.512], [-8.433, -2.521, 22.516], [-8.77, -5.837, 22.511], [-5.088, 2.199, 22.512], [-5.416, -1.109, 22.516], [-3.079, -6.308, 22.517], [-11.447, -3.948, 22.515], [-7.767, 4.091, 22.516], [-8.101, 0.782, 22.515], [-6.09, -7.735, 22.508], [-2.412, 0.304, 22.523], [-2.746, -2.998, 22.522], [-3.86, -4.576, 23.913], [-6.536, -2.678, 23.907], [-6.865, -5.989, 23.891], [-3.192, 2.03, 23.902], [-3.518, -1.27, 23.917], [-9.216, -0.791, 23.909], [-9.553, -4.105, 23.911], [-5.873, 3.935, 23.897], [-6.198, 0.624, 23.913], [-4.196, -7.893, 23.909], [-0.523, 0.142, 23.922], [-8.886, 2.518, 23.924]]}}, {"contact_face": "(110)", "contact_strains_percent": [-1.6, -1.6], "area_angstrom2": 45.6, "formula": "C20Ge53Zr25", "electron_barrier_eV": 0.65, "hole_barrier_eV": 0.01, "interface_energy_J_per_m2": 0.71, "k_mesh": [6, 4, 1], "largest_force_eV_per_angstrom": 0.106, "relaxation_settled": true, "thickest_mixed_layer_angstrom": 0.6, "contact_atoms": 45, "contact_atoms_over_3.6_angstrom_from_the_semiconductors": 27, "structure_from_the_learned_potential": {"lattice_angstrom": [[0.0, 5.676, 0.0], [-8.027, 0.0, 0.0], [1.054, 1.357, 40.064]], "species": ["Zr", "Zr", "Zr", "C", "C", "C", "Zr", "Zr", "Zr", "Ge", "Ge", "Ge", "Ge", "Ge", "Ge", "Ge", "Ge", "Ge", "Ge", "Ge", "Ge", "Ge", "Ge", "Ge", "Ge", "Ge", "Ge", "Ge", "Ge", "Ge", "Ge", "Ge", "Ge", "Ge", "Ge", "Ge", "Ge", "Ge", "Ge", "Ge", "Ge", "Ge", "Ge", "Ge", "Ge", "Ge", "Ge", "Ge", "Ge", "Ge", "Ge", "Ge", "Ge", "Ge", "Ge", "Ge", "Ge", "Ge", "Ge", "Ge", "Zr", "Ge", "Ge", "C", "C", "Zr", "Zr", "Zr", "C", "C", "C", "Zr", "Zr", "Zr", "Zr", "Zr", "Zr", "C", "C", "C", "Zr", "Zr", "Zr", "C", "C", "C", "Zr", "Zr", "Zr", "C", "C", "C", "Zr", "Zr", "Zr", "C", "C", "C"], "cartesian_positions_angstrom": [[-4.381, 5.409, -15.453], [-1.658, 1.683, -15.451], [-7.033, 3.546, -15.398], [-3.02, 3.544, -15.278], [-5.685, 1.643, -15.196], [-0.354, 5.444, -15.194], [-1.891, 4.708, -13.693], [-4.152, 2.384, -13.694], [-7.033, 6.384, -13.642], [-1.42, 2.136, -12.563], [-4.621, 4.956, -12.565], [-6.104, 2.838, -11.892], [0.057, 4.271, -11.882], [-4.033, 5.68, -10.217], [-6.007, 1.431, -9.899], [-1.99, 1.419, -10.213], [-8.034, 5.68, -9.891], [-5.995, 2.882, -7.964], [-2.029, 2.8, -8.108], [-3.989, 4.3, -8.11], [-8.047, 4.216, -7.965], [-6.02, 1.419, -6.02], [-2.007, 1.419, -6.02], [-4.013, 0.0, -6.02], [0.0, 0.0, -6.02], [-4.013, 4.257, -4.013], [0.0, 4.257, -4.013], [-2.007, 2.838, -4.013], [-6.02, 2.838, -4.013], [-2.007, 1.419, -2.007], [-6.02, 1.419, -2.007], [0.0, 0.0, -2.007], [-4.013, 0.0, -2.007], [0.0, 4.257, 0.0], [-4.013, 4.257, 0.0], [-6.02, 2.838, 0.0], [-2.007, 2.838, 0.0], [-6.02, 1.419, 2.007], [-2.007, 1.419, 2.007], [-4.013, 0.0, 2.007], [0.0, 0.0, 2.007], [-4.013, 4.257, 4.013], [0.0, 4.257, 4.013], [-2.007, 2.838, 4.013], [-6.02, 2.838, 4.013], [-2.007, 1.419, 6.02], [-6.02, 1.419, 6.02], [0.0, 0.0, 6.02], [-4.013, 0.0, 6.02], [-8.014, 4.253, 7.999], [-4.028, 4.229, 8.037], [-6.044, 2.838, 8.021], [-1.992, 2.834, 8.054], [-4.124, 0.118, 9.938], [-7.898, 5.67, 9.986], [-1.975, 1.307, 10.004], [-6.038, 1.652, 10.16], [-7.567, 4.22, 12.04], [-1.632, 2.402, 12.183], [-4.702, 5.41, 12.269], [-6.008, 2.14, 13.011], [-3.31, 3.864, 13.526], [-0.667, 0.264, 13.564], [-7.276, 1.229, 14.636], [-4.691, 2.916, 14.643], [-3.307, 1.113, 14.698], [-0.625, 3.025, 14.747], [-6.018, 4.916, 14.76], [-4.622, 0.155, 16.251], [-1.972, 2.068, 16.26], [-7.346, 3.978, 16.292], [-5.981, 2.066, 16.366], [-3.365, 3.903, 16.44], [-0.583, 0.235, 16.454], [-3.299, 1.101, 18.027], [-0.639, 3.034, 18.04], [-5.981, 4.906, 18.048], [-4.639, 3.011, 18.009], [-1.97, 4.905, 18.005], [-7.323, 1.121, 18.016], [-3.302, 3.958, 19.726], [-0.632, 0.177, 19.73], [-5.979, 2.067, 19.72], [-4.642, 0.171, 19.698], [-1.968, 2.064, 19.708], [-7.318, 3.959, 19.699], [-3.305, 1.119, 21.362], [-0.627, 3.014, 21.364], [-5.979, 4.904, 21.372], [-4.645, 3.003, 21.408], [-1.966, 4.901, 21.405], [-7.314, 1.124, 21.408], [-3.301, 3.944, 23.07], [-0.63, 0.187, 23.07], [-5.978, 2.066, 23.074], [-4.67, 0.149, 23.119], [-1.964, 2.064, 23.098], [-7.287, 3.978, 23.12]]}, "structure_relaxed_in_r2scan": {"lattice_angstrom": [[0.0, 5.676, 0.0], [-8.027, 0.0, 0.0], [1.047, 1.364, 40.026]], "species": ["Zr", "Zr", "Zr", "C", "C", "C", "Zr", "Zr", "Zr", "Ge", "Ge", "Ge", "Ge", "Ge", "Ge", "Ge", "Ge", "Ge", "Ge", "Ge", "Ge", "Ge", "Ge", "Ge", "Ge", "Ge", "Ge", "Ge", "Ge", "Ge", "Ge", "Ge", "Ge", "Ge", "Ge", "Ge", "Ge", "Ge", "Ge", "Ge", "Ge", "Ge", "Ge", "Ge", "Ge", "Ge", "Ge", "Ge", "Ge", "Ge", "Ge", "Ge", "Ge", "Ge", "Ge", "Ge", "Ge", "Ge", "Ge", "Ge", "Zr", "Ge", "Ge", "C", "C", "Zr", "Zr", "Zr", "C", "C", "C", "Zr", "Zr", "Zr", "Zr", "Zr", "Zr", "C", "C", "C", "Zr", "Zr", "Zr", "C", "C", "C", "Zr", "Zr", "Zr", "C", "C", "C", "Zr", "Zr", "Zr", "C", "C", "C"], "cartesian_positions_angstrom": [[-4.387, 5.411, -15.402], [-1.647, 1.676, -15.401], [-7.029, 3.542, -15.374], [-3.017, 3.543, -15.272], [-5.68, 1.63, -15.196], [-0.354, 5.456, -15.194], [-1.862, 4.675, -13.703], [-4.175, 2.413, -13.703], [-7.03, 6.38, -13.606], [-1.454, 2.088, -12.545], [-4.574, 5.004, -12.547], [-6.056, 2.91, -11.889], [0.013, 4.192, -11.88], [-4.016, 5.672, -10.17], [-5.996, 1.423, -9.932], [-2.005, 1.426, -10.167], [-8.052, 5.679, -9.925], [-6.007, 2.864, -7.977], [-2.023, 2.819, -8.088], [-3.998, 4.28, -8.089], [-8.038, 4.231, -7.976], [-6.02, 1.419, -6.02], [-2.007, 1.419, -6.02], [-4.013, 0.0, -6.02], [0.0, 0.0, -6.02], [-4.013, 4.257, -4.013], [0.0, 4.257, -4.013], [-2.007, 2.838, -4.013], [-6.02, 2.838, -4.013], [-2.007, 1.419, -2.007], [-6.02, 1.419, -2.007], [0.0, 0.0, -2.007], [-4.013, 0.0, -2.007], [0.0, 4.257, 0.0], [-4.013, 4.257, 0.0], [-6.02, 2.838, 0.0], [-2.007, 2.838, 0.0], [-6.02, 1.419, 2.007], [-2.007, 1.419, 2.007], [-4.013, 0.0, 2.007], [0.0, 0.0, 2.007], [-4.013, 4.257, 4.013], [0.0, 4.257, 4.013], [-2.007, 2.838, 4.013], [-6.02, 2.838, 4.013], [-2.007, 1.419, 6.02], [-6.02, 1.419, 6.02], [0.0, 0.0, 6.02], [-4.013, 0.0, 6.02], [-8.007, 4.251, 7.995], [-4.02, 4.223, 8.036], [-6.042, 2.824, 8.032], [-1.979, 2.836, 8.035], [-4.13, 0.11, 9.938], [-7.893, 5.646, 9.999], [-1.973, 1.295, 9.971], [-6.049, 1.65, 10.18], [-7.623, 4.195, 12.075], [-1.636, 2.425, 12.141], [-4.613, 5.459, 12.302], [-5.985, 2.122, 13.036], [-3.286, 3.857, 13.595], [-0.676, 0.321, 13.563], [-7.282, 1.231, 14.655], [-4.689, 2.92, 14.686], [-3.315, 1.112, 14.716], [-0.625, 3.064, 14.751], [-6.011, 4.904, 14.744], [-4.615, 0.16, 16.268], [-1.971, 2.074, 16.271], [-7.356, 3.99, 16.28], [-5.983, 2.061, 16.359], [-3.376, 3.91, 16.449], [-0.584, 0.243, 16.446], [-3.301, 1.092, 18.048], [-0.644, 3.051, 18.052], [-5.986, 4.908, 18.075], [-4.641, 3.023, 18.005], [-1.97, 4.91, 18.036], [-7.33, 1.116, 18.003], [-3.301, 3.953, 19.719], [-0.642, 0.186, 19.718], [-5.985, 2.067, 19.722], [-4.653, 0.182, 19.699], [-1.972, 2.071, 19.706], [-7.318, 3.959, 19.7], [-3.306, 1.124, 21.359], [-0.635, 3.016, 21.361], [-5.984, 4.907, 21.366], [-4.653, 3.007, 21.392], [-1.971, 4.907, 21.389], [-7.315, 1.132, 21.394], [-3.301, 3.949, 23.03], [-0.639, 0.191, 23.03], [-5.982, 2.069, 23.04], [-4.674, 0.157, 23.097], [-1.97, 2.069, 23.093], [-7.294, 3.982, 23.098]]}}, {"contact_face": "(111)", "contact_strains_percent": [-1.6, -3.6], "area_angstrom2": 91.1, "formula": "C40Ge106Zr52", "electron_barrier_eV": 0.36, "hole_barrier_eV": 0.29, "interface_energy_J_per_m2": 0.42, "k_mesh": [6, 2, 1], "largest_force_eV_per_angstrom": 0.074, "relaxation_settled": true, "thickest_mixed_layer_angstrom": 0.6, "contact_atoms": 92, "contact_atoms_over_3.6_angstrom_from_the_semiconductors": 70, "structure_from_the_learned_potential": {"lattice_angstrom": [[0.0, 5.676, 0.0], [-16.053, 0.0, 0.0], [-6.825, 1.204, 39.893]], "species": ["Zr", "Zr", "Zr", "Zr", "Zr", "Zr", "Zr", "Zr", "Zr", "Zr", "C", "C", "C", "C", "C", "C", "C", "C", "C", "C", "Zr", "Zr", "Zr", "Zr", "Zr", "Zr", "Zr", "Zr", "Zr", "Zr", "Ge", "Ge", "Ge", "Ge", "Ge", "Ge", "Ge", "Ge", "Ge", "Zr", "Ge", "Ge", "Ge", "Ge", "Ge", "Ge", "Ge", "Ge", "Ge", "Ge", "Ge", "Ge", "Ge", "Ge", "Ge", "Ge", "Ge", "Ge", "Ge", "Ge", "Ge", "Ge", "Ge", "Ge", "Ge", "Ge", "Ge", "Ge", "Ge", "Ge", "Ge", "Ge", "Ge", "Ge", "Ge", "Ge", "Ge", "Ge", "Ge", "Ge", "Ge", "Ge", "Ge", "Ge", "Ge", "Ge", "Ge", "Ge", "Ge", "Ge", "Ge", "Ge", "Ge", "Ge", "Ge", "Ge", "Ge", "Ge", "Ge", "Ge", "Ge", "Ge", "Ge", "Ge", "Ge", "Ge", "Ge", "Ge", "Ge", "Ge", "Ge", "Ge", "Ge", "Ge", "Ge", "Ge", "Ge", "Ge", "Ge", "Ge", "Ge", "Ge", "Ge", "Ge", "Ge", "Ge", "Ge", "Ge", "Zr", "Ge", "Ge", "Ge", "Ge", "Ge", "Ge", "Ge", "Ge", "Ge", "Zr", "Zr", "Zr", "Zr", "Zr", "Zr", "Zr", "Zr", "Zr", "Zr", "C", "C", "C", "C", "C", "C", "C", "C", "C", "C", "Zr", "Zr", "Zr", "Zr", "Zr", "Zr", "Zr", "Zr", "Zr", "Zr", "C", "C", "C", "C", "C", "C", "C", "C", "C", "C", "Zr", "Zr", "Zr", "Zr", "Zr", "Zr", "Zr", "Zr", "Zr", "Zr", "C", "C", "C", "C", "C", "C", "C", "C", "C", "C"], "cartesian_positions_angstrom": [[-1.603, 4.852, -17.262], [-14.434, 4.857, -17.276], [0.009, 1.999, -17.263], [-3.22, 2.002, -17.212], [-4.828, 4.853, -17.185], [-12.826, 2.011, -17.238], [-11.229, 4.861, -17.211], [-6.433, 2.012, -17.149], [-8.033, 4.856, -17.153], [-9.63, 2.017, -17.166], [-14.443, 2.936, -15.836], [-1.598, 2.93, -15.826], [0.006, 0.113, -15.817], [-3.207, 0.123, -15.734], [-12.84, 0.129, -15.753], [-4.805, 2.945, -15.702], [-11.247, 2.952, -15.717], [-6.427, 0.138, -15.643], [-8.029, 2.957, -15.64], [-9.63, 0.142, -15.654], [0.006, 3.887, -14.663], [-3.134, 3.908, -14.596], [-14.468, 1.058, -14.557], [-12.912, 3.916, -14.607], [-1.57, 1.052, -14.544], [-6.382, 3.93, -14.477], [-9.676, 3.934, -14.487], [-4.774, 1.077, -14.458], [-11.277, 1.082, -14.473], [-8.03, 1.086, -14.418], [-14.66, 4.774, -12.41], [-1.393, 4.753, -12.398], [-13.043, 2.235, -12.342], [-2.995, 2.232, -12.332], [-4.451, 4.472, -12.216], [-11.6, 4.482, -12.222], [-8.029, 4.329, -12.177], [-6.205, 2.425, -12.164], [-9.854, 2.425, -12.169], [0.006, 2.198, -11.804], [-16.043, 5.414, -10.346], [-2.125, 1.474, -10.087], [-13.915, 1.486, -10.089], [-11.965, 5.627, -10.049], [-4.088, 5.624, -10.046], [-8.028, 5.556, -10.022], [-9.969, 1.362, -9.985], [-6.086, 1.361, -9.982], [-2.048, 2.848, -8.039], [0.002, 4.253, -8.091], [-13.998, 2.853, -8.038], [-4.048, 4.249, -8.019], [-10.017, 2.82, -8.017], [-11.999, 4.253, -8.021], [-6.034, 2.821, -8.015], [-8.026, 4.22, -7.992], [-14.047, 1.419, -6.02], [-10.033, 1.419, -6.02], [-6.02, 1.419, -6.02], [-2.007, 1.419, -6.02], [-12.04, 0.0, -6.02], [-8.027, 0.0, -6.02], [-4.013, 0.0, -6.02], [0.0, 0.0, -6.02], [-12.04, 4.257, -4.013], [-8.027, 4.257, -4.013], [-4.013, 4.257, -4.013], [0.0, 4.257, -4.013], [-10.033, 2.838, -4.013], [-6.02, 2.838, -4.013], [-2.007, 2.838, -4.013], [-14.047, 2.838, -4.013], [-10.033, 1.419, -2.007], [-6.02, 1.419, -2.007], [-2.007, 1.419, -2.007], [-14.047, 1.419, -2.007], [-8.027, 0.0, -2.007], [-4.013, 0.0, -2.007], [0.0, 0.0, -2.007], [-12.04, 0.0, -2.007], [-8.027, 4.257, 0.0], [-4.013, 4.257, 0.0], [0.0, 4.257, 0.0], [-12.04, 4.257, 0.0], [-6.02, 2.838, 0.0], [-2.007, 2.838, 0.0], [-14.047, 2.838, 0.0], [-10.033, 2.838, 0.0], [-6.02, 1.419, 2.007], [-2.007, 1.419, 2.007], [-14.047, 1.419, 2.007], [-10.033, 1.419, 2.007], [-4.013, 0.0, 2.007], [0.0, 0.0, 2.007], [-12.04, 0.0, 2.007], [-8.027, 0.0, 2.007], [-4.013, 4.257, 4.013], [0.0, 4.257, 4.013], [-12.04, 4.257, 4.013], [-8.027, 4.257, 4.013], [-2.007, 2.838, 4.013], [-14.047, 2.838, 4.013], [-10.033, 2.838, 4.013], [-6.02, 2.838, 4.013], [-2.007, 1.419, 6.02], [-14.047, 1.419, 6.02], [-10.033, 1.419, 6.02], [-6.02, 1.419, 6.02], [0.0, 0.0, 6.02], [-12.04, 0.0, 6.02], [-8.027, 0.0, 6.02], [-4.013, 0.0, 6.02], [-2.009, 2.876, 7.989], [-0.018, 4.274, 8.016], [-4.0, 4.276, 8.017], [-12.087, 4.242, 8.039], [-5.982, 2.845, 8.017], [-14.088, 2.844, 8.02], [-7.982, 4.244, 8.037], [-10.034, 2.84, 8.093], [-0.069, 0.055, 9.984], [-3.95, 0.061, 9.983], [-2.006, 1.538, 10.015], [-14.124, 1.464, 10.042], [-5.946, 1.474, 10.045], [-12.17, 5.608, 10.091], [-7.905, 5.62, 10.083], [-10.024, 1.673, 10.344], [-10.048, 4.896, 11.806], [-3.805, 4.673, 12.161], [-0.178, 4.673, 12.17], [-2.0, 2.748, 12.175], [-14.475, 2.587, 12.226], [-5.579, 2.633, 12.21], [-13.066, 4.866, 12.339], [-7.039, 4.879, 12.331], [-11.448, 2.33, 12.395], [-8.65, 2.327, 12.399], [-2.006, 0.341, 14.413], [-5.262, 0.348, 14.448], [-14.813, 0.342, 14.469], [-3.655, 3.168, 14.47], [-0.36, 3.164, 14.481], [-11.622, 0.365, 14.547], [-8.466, 0.367, 14.542], [-6.907, 3.188, 14.582], [-13.177, 3.183, 14.603], [-10.046, 3.209, 14.654], [-2.007, 4.137, 15.631], [-3.611, 1.282, 15.635], [-0.407, 1.28, 15.648], [-5.233, 4.149, 15.689], [-14.843, 4.142, 15.711], [-13.251, 1.29, 15.744], [-6.829, 1.296, 15.724], [-10.045, 1.304, 15.807], [-11.647, 4.159, 15.828], [-8.439, 4.161, 15.817], [-3.604, 5.086, 17.14], [-0.406, 5.081, 17.158], [-2.003, 2.243, 17.145], [-5.21, 2.246, 17.174], [-14.86, 2.238, 17.202], [-6.816, 5.095, 17.2], [-13.263, 5.088, 17.228], [-10.045, 5.098, 17.252], [-8.433, 2.246, 17.25], [-11.655, 2.241, 17.267], [-13.269, 3.191, 18.578], [-11.663, 0.36, 18.59], [-0.407, 3.195, 18.527], [-14.869, 0.36, 18.553], [-3.597, 3.2, 18.504], [-2.0, 0.364, 18.506], [-6.809, 3.2, 18.541], [-5.197, 0.369, 18.515], [-10.047, 3.194, 18.585], [-8.426, 0.365, 18.567], [-0.404, 1.314, 19.942], [-14.865, 4.15, 19.965], [-3.59, 1.318, 19.904], [-1.995, 4.154, 19.919], [-6.809, 1.316, 19.917], [-5.195, 4.155, 19.905], [-10.051, 1.311, 19.964], [-8.43, 4.151, 19.941], [-13.27, 1.311, 19.979], [-11.665, 4.148, 19.978], [-14.861, 2.257, 21.378], [-13.264, 5.097, 21.38], [-1.992, 2.262, 21.332], [-0.401, 5.102, 21.358], [-5.198, 2.262, 21.293], [-3.591, 5.106, 21.306], [-8.434, 2.256, 21.315], [-6.814, 5.102, 21.298], [-11.664, 2.252, 21.367], [-10.052, 5.096, 21.341]]}, "structure_relaxed_in_r2scan": {"lattice_angstrom": [[0.0, 5.676, 0.0], [-16.053, 0.0, 0.0], [-6.829, 1.236, 39.79]], "species": ["Zr", "Zr", "Zr", "Zr", "Zr", "Zr", "Zr", "Zr", "Zr", "Zr", "C", "C", "C", "C", "C", "C", "C", "C", "C", "C", "Zr", "Zr", "Zr", "Zr", "Zr", "Zr", "Zr", "Zr", "Zr", "Zr", "Ge", "Ge", "Ge", "Ge", "Ge", "Ge", "Ge", "Ge", "Ge", "Zr", "Ge", "Ge", "Ge", "Ge", "Ge", "Ge", "Ge", "Ge", "Ge", "Ge", "Ge", "Ge", "Ge", "Ge", "Ge", "Ge", "Ge", "Ge", "Ge", "Ge", "Ge", "Ge", "Ge", "Ge", "Ge", "Ge", "Ge", "Ge", "Ge", "Ge", "Ge", "Ge", "Ge", "Ge", "Ge", "Ge", "Ge", "Ge", "Ge", "Ge", "Ge", "Ge", "Ge", "Ge", "Ge", "Ge", "Ge", "Ge", "Ge", "Ge", "Ge", "Ge", "Ge", "Ge", "Ge", "Ge", "Ge", "Ge", "Ge", "Ge", "Ge", "Ge", "Ge", "Ge", "Ge", "Ge", "Ge", "Ge", "Ge", "Ge", "Ge", "Ge", "Ge", "Ge", "Ge", "Ge", "Ge", "Ge", "Ge", "Ge", "Ge", "Ge", "Ge", "Ge", "Ge", "Ge", "Ge", "Ge", "Zr", "Ge", "Ge", "Ge", "Ge", "Ge", "Ge", "Ge", "Ge", "Ge", "Zr", "Zr", "Zr", "Zr", "Zr", "Zr", "Zr", "Zr", "Zr", "Zr", "C", "C", "C", "C", "C", "C", "C", "C", "C", "C", "Zr", "Zr", "Zr", "Zr", "Zr", "Zr", "Zr", "Zr", "Zr", "Zr", "C", "C", "C", "C", "C", "C", "C", "C", "C", "C", "Zr", "Zr", "Zr", "Zr", "Zr", "Zr", "Zr", "Zr", "Zr", "Zr", "C", "C", "C", "C", "C", "C", "C", "C", "C", "C"], "cartesian_positions_angstrom": [[-1.601, 4.835, -17.227], [-14.434, 4.839, -17.241], [0.01, 1.987, -17.237], [-3.22, 1.988, -17.184], [-4.824, 4.831, -17.158], [-12.825, 1.994, -17.212], [-11.231, 4.839, -17.186], [-6.431, 1.992, -17.13], [-8.032, 4.83, -17.132], [-9.629, 1.997, -17.148], [-14.44, 2.928, -15.791], [-1.599, 2.923, -15.779], [0.009, 0.095, -15.767], [-3.201, 0.111, -15.694], [-12.844, 0.117, -15.718], [-4.801, 2.933, -15.674], [-11.249, 2.94, -15.69], [-6.428, 0.122, -15.622], [-8.03, 2.937, -15.615], [-9.626, 0.125, -15.634], [0.008, 3.871, -14.628], [-3.144, 3.885, -14.548], [-14.459, 1.054, -14.514], [-12.9, 3.893, -14.562], [-1.577, 1.047, -14.503], [-6.394, 3.912, -14.434], [-9.663, 3.914, -14.444], [-4.796, 1.05, -14.431], [-11.256, 1.056, -14.447], [-8.029, 1.05, -14.384], [-14.683, 4.8, -12.374], [-1.378, 4.775, -12.362], [-12.936, 2.189, -12.316], [-3.084, 2.171, -12.314], [-4.427, 4.608, -12.233], [-11.641, 4.636, -12.243], [-8.031, 4.472, -12.223], [-6.095, 2.396, -12.173], [-9.983, 2.385, -12.184], [0.003, 2.172, -11.823], [-16.055, 5.448, -10.313], [-2.158, 1.504, -10.092], [-13.887, 1.509, -10.097], [-11.956, 5.637, -10.006], [-4.094, 5.632, -10.008], [-8.027, 5.571, -10.015], [-9.964, 1.379, -9.968], [-6.085, 1.376, -9.966], [-2.05, 2.855, -8.033], [0.001, 4.248, -8.084], [-14.001, 2.855, -8.034], [-4.05, 4.242, -8.002], [-10.01, 2.826, -8.004], [-12.003, 4.243, -8.002], [-6.042, 2.825, -8.003], [-8.026, 4.228, -7.987], [-14.047, 1.419, -6.02], [-10.033, 1.419, -6.02], [-6.02, 1.419, -6.02], [-2.007, 1.419, -6.02], [-12.04, 0.0, -6.02], [-8.027, 0.0, -6.02], [-4.013, 0.0, -6.02], [0.0, 0.0, -6.02], [-12.04, 4.257, -4.013], [-8.027, 4.257, -4.013], [-4.013, 4.257, -4.013], [0.0, 4.257, -4.013], [-10.033, 2.838, -4.013], [-6.02, 2.838, -4.013], [-2.007, 2.838, -4.013], [-14.047, 2.838, -4.013], [-10.033, 1.419, -2.007], [-6.02, 1.419, -2.007], [-2.007, 1.419, -2.007], [-14.047, 1.419, -2.007], [-8.027, 0.0, -2.007], [-4.013, 0.0, -2.007], [0.0, 0.0, -2.007], [-12.04, 0.0, -2.007], [-8.027, 4.257, 0.0], [-4.013, 4.257, 0.0], [0.0, 4.257, 0.0], [-12.04, 4.257, 0.0], [-6.02, 2.838, 0.0], [-2.007, 2.838, 0.0], [-14.047, 2.838, 0.0], [-10.033, 2.838, 0.0], [-6.02, 1.419, 2.007], [-2.007, 1.419, 2.007], [-14.047, 1.419, 2.007], [-10.033, 1.419, 2.007], [-4.013, 0.0, 2.007], [0.0, 0.0, 2.007], [-12.04, 0.0, 2.007], [-8.027, 0.0, 2.007], [-4.013, 4.257, 4.013], [0.0, 4.257, 4.013], [-12.04, 4.257, 4.013], [-8.027, 4.257, 4.013], [-2.007, 2.838, 4.013], [-14.047, 2.838, 4.013], [-10.033, 2.838, 4.013], [-6.02, 2.838, 4.013], [-2.007, 1.419, 6.02], [-14.047, 1.419, 6.02], [-10.033, 1.419, 6.02], [-6.02, 1.419, 6.02], [0.0, 0.0, 6.02], [-12.04, 0.0, 6.02], [-8.027, 0.0, 6.02], [-4.013, 0.0, 6.02], [-2.008, 2.866, 7.989], [-0.024, 4.268, 8.006], [-3.992, 4.269, 8.005], [-12.085, 4.24, 8.037], [-5.984, 2.851, 8.004], [-14.084, 2.851, 8.004], [-7.983, 4.239, 8.035], [-10.034, 2.846, 8.086], [-0.069, 0.037, 9.973], [-3.949, 0.04, 9.971], [-2.007, 1.521, 10.018], [-14.13, 1.456, 10.01], [-5.94, 1.462, 10.013], [-12.2, 5.582, 10.104], [-7.875, 5.588, 10.096], [-10.029, 1.645, 10.318], [-10.038, 4.921, 11.831], [-3.941, 4.698, 12.181], [-0.051, 4.709, 12.19], [-2.006, 2.61, 12.231], [-14.446, 2.449, 12.251], [-5.61, 2.481, 12.241], [-13.157, 4.904, 12.324], [-6.949, 4.924, 12.322], [-11.408, 2.291, 12.381], [-8.66, 2.312, 12.371], [-2.008, 0.364, 14.393], [-5.241, 0.364, 14.44], [-14.834, 0.358, 14.456], [-3.643, 3.177, 14.441], [-0.374, 3.176, 14.452], [-11.631, 0.36, 14.523], [-8.46, 0.367, 14.512], [-6.894, 3.204, 14.555], [-13.191, 3.197, 14.571], [-10.046, 3.218, 14.636], [-2.007, 4.152, 15.624], [-3.609, 1.292, 15.632], [-0.411, 1.289, 15.643], [-5.235, 4.156, 15.682], [-14.842, 4.15, 15.699], [-13.246, 1.297, 15.728], [-6.836, 1.302, 15.703], [-10.047, 1.319, 15.776], [-11.65, 4.16, 15.8], [-8.438, 4.166, 15.788], [-3.606, 5.096, 17.139], [-0.408, 5.092, 17.158], [-2.005, 2.258, 17.142], [-5.214, 2.258, 17.167], [-14.86, 2.25, 17.195], [-6.817, 5.101, 17.193], [-13.266, 5.095, 17.221], [-10.047, 5.102, 17.246], [-8.436, 2.254, 17.236], [-11.657, 2.25, 17.251], [-13.27, 3.208, 18.539], [-11.661, 0.371, 18.549], [-0.411, 3.209, 18.494], [-14.87, 0.372, 18.517], [-3.601, 3.213, 18.473], [-2.004, 0.376, 18.476], [-6.815, 3.216, 18.503], [-5.203, 0.379, 18.484], [-10.047, 3.208, 18.545], [-8.43, 0.375, 18.527], [-0.407, 1.324, 19.9], [-14.865, 4.16, 19.921], [-3.596, 1.328, 19.863], [-2.001, 4.165, 19.879], [-6.814, 1.328, 19.877], [-5.204, 4.166, 19.865], [-10.052, 1.322, 19.922], [-8.433, 4.162, 19.9], [-13.27, 1.321, 19.936], [-11.662, 4.159, 19.934], [-14.862, 2.273, 21.324], [-13.265, 5.112, 21.327], [-1.997, 2.277, 21.283], [-0.403, 5.116, 21.306], [-5.206, 2.278, 21.25], [-3.597, 5.117, 21.261], [-8.436, 2.274, 21.272], [-6.82, 5.116, 21.254], [-11.663, 2.27, 21.316], [-10.052, 5.108, 21.296]]}}], "notes_on_the_results": {"notes": ["at hole barriers under 0.02 eV the Fermi level is inside r²SCAN's own valence band, whose holes may hold the barrier up", "in 1 of its 3 cells the two crystals have mixed, so the interface isn't abrupt: the barrier there is that of the mixed layer found, and not of the contact's own crystal and face, and the interface energy includes the heat of that reaction, as far as this thin cell and short search let it go", "the search could add or remove atoms at the chemical potentials given, as if from a reservoir, and the interface energy includes what that gained; had the two crystals been their only source, with pure elements left over, the same cells would give 1.63 J/m², or less if those elements reacted in turn"]}, "run_times": ["structure search with the learned potential PET-MAD, 5 runs (98 to 259 atoms): 515 to 1,071 s each on 16 vCPUs (AMD EPYC, Intel Xeon).", "r²SCAN relaxation in our DFT code (259 atoms): 392 s on 60 vCPUs (AMD EPYC).", "r²SCAN single point in our DFT code (259 atoms): 658 s on 60 vCPUs (AMD EPYC).", "r²SCAN relaxation in our DFT code, 2 runs (98 to 198 atoms): 216 to 455 s each on 16 vCPUs (AMD EPYC, Intel Xeon).", "r²SCAN single point in our DFT code (98 atoms): 409 s on 16 vCPUs (Intel Xeon).", "r²SCAN single point in our DFT code (198 atoms): 284 s on 60 vCPUs (AMD EPYC)."]}